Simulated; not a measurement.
{"formula": "K3SmAs2S8", "space_group": "C2/c", "property": "the band gap in the modified Becke–Johnson potential, a semilocal stand-in for a hybrid", "method": {"name": "the mBJ potential, starting from the crystal as relaxed in r²SCAN+rVV10", "program": "VASP 6.6.1", "run_in": "mBJ", "in_general": "Tran and Blaha's potential (2009) is made for gaps. It is self-consistent on the ground state's structure and magnetic order, without spin–orbit coupling. In our tests against measured gaps, it erred by 0.2 eV without bias for 29 common s–p semiconductors, where r²SCAN was 0.55 too low. mBJ averaged 0.7 too low for wide-gap insulators, 0.4 for empty d shells and 1.3 for copper(I). Open d shells can be far off. VASP gives the potential and its levels, and our own scripts find the band edges.", "caveats": ["The authors of mBJ fitted its two parameters to the measured band gaps of 23 solids, and this crystal may have been among them.", "Our PAW files hold the 4f electrons of Sm in the core, as those of a trivalent ion, so its 4f moments and levels are left out unless a method treats that shell by name."]}, "values": {"band_gap_in_mBJ_in_eV": 2.74, "excess_of_the_least_direct_gap_over_the_band_gap_in_mBJ_in_eV": 0.11}, "structure": {"cell": {"a": 10.365, "b": 18.595, "c": 8.753, "beta": 116.46}, "sites": [["K", "4a", 0, 0, 0], ["K", "4e", 0, 0.2362, 0.25], ["K", "4e", 0, 0.4957, 0.25], ["Sm", "4e", 0, 0.7435, 0.25], ["As", "8f", 0.219, 0.3785, 0.1047], ["S", "8f", 0.0118, 0.3576, 0.5161], ["S", "8f", 0.1833, 0.1755, 0.6488], ["S", "8f", 0.2005, 0.1714, 0.0618], ["S", "8f", 0.2456, 0.0085, 0.872]], "relaxed_in": "r²SCAN+rVV10", "starting_structure": "a measured one from the Crystallography Open Database"}, "notes_on_the_results": {"notes": ["Band gap in mBJ, by VASP, on the structure that r²SCAN+rVV10 gave: 2.74 eV, indirect, from the zone-boundary point k = (0, 1, 0) to Γ. The least direct gap is 2.85 eV, at the zone-boundary point k = (0, 1, 0). Here k is in the reciprocal axes of the conventional cell.", "The potential's strength c, which follows from the cell's mean of |∇ρ|/ρ, is 1.31. Becke and Johnson's own potential has c = 1.", "Band gap in r²SCAN+rVV10 itself, by our DFT code in the ground state: 2.00 eV, indirect, from the zone-boundary point k = (0, 1, 0) to Γ."]}, "run_times": {"this_calculation": ["VASP, mBJ ground state and band-edge search (28 atoms, 16 k-points): 16 min on 16 vCPUs (AMD EPYC)."]}}